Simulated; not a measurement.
{"formula": "Ti4MnRh", "space_group": "P4/mmm", "property": "magnetic ground state among collinear orders", "method": {"name": "r²SCAN", "program": "dft", "known_error": "On metals of V to Ni other than oxides and halides in our tests, it told rightly whether a magnet has a net moment or is an antiferromagnet in 82 of 96, made strong magnets' net moments 14% too large on average, and gave moments to 13 of 22 that have no magnetic order. Its competing phases and elements may have used any of our builds. Put on one zero, their energies agreed within 0.13 meV per atom in nine of ten, but about one magnetic run in fifty ended in another state."}, "notes": ["The moments are spins alone, and a site's is that within a sphere whose radius is about 0.4 of its atom's shortest bond.", "A label such as Ti1 counts that element's sites, in the structure's order.", "Plain r²SCAN's moments in the antiferromagnetic metals that we tested were about right where the measured ones are large, but 1 to 2 μB too high where those are about 2 μB or less. Plain r²SCAN also gives moments, small or large, to many metals that have no magnetic order."], "caution": "Some of these results are doubtful; see the notes after them.", "values": {"magnetic_order": "antiferromagnetic", "kind_of_order_is_decided_in_this_method": true, "net_moment_μB_per_formula_unit": 0.0, "site_moments_μB": {"Ti1": [0.19, -0.19], "Ti2": [0.4, -0.4], "Mn": [1.89, -1.89]}, "list_of_orders": [{"order": "the ground state's order (spins opposed in none of the Mn–Mn pairs at 3.05 Å, none at 4.32 Å and all at 9.61 Å)", "energy_meV_per_magnetic_atom": -9.3}, {"order": "spins opposed in none of the Mn–Mn pairs at 3.05 Å, none at 4.32 Å and half at 9.61 Å", "energy_meV_per_magnetic_atom": -4.3}, {"order": "parallel spins", "energy_meV_per_magnetic_atom": 0}, {"order": "spins opposed in half of the Mn–Mn pairs at 3.05 Å, half at 4.32 Å and none at 9.61 Å", "energy_meV_per_magnetic_atom": 61}]}, "structure": {"cell": {"a": 3.06, "c": 9.623}, "sites": [["Ti", "2g", 0, 0, 0.337], ["Ti", "2h", 0.5, 0.5, 0.1518], ["Mn", "1a", 0, 0, 0], ["Rh", "1d", 0.5, 0.5, 0.5]], "relaxed_in": "r²SCAN", "starting_structure": "a calculated one from the Open Quantum Materials Database"}, "ground_state": {"method": "r²SCAN", "program": "dft", "energy_above_hull_meV_per_atom": 59}, "notes_on_the_results": {"notes": ["By their coarse meshes of k-points, the list's energies can be several meV off.", "Spins are parallel out to 9.18 Å, and opposed in all of the Mn–Mn pairs at 9.62 Å and in none at 9.68 Å. The spins form alternating (001) layers, 9.6 Å apart.", "This is the lowest state found from 14 collinear starts. The list's distances and energies, per Mn, are from rougher runs with fewer k-points, on the structure relaxed from parallel spins. With the two compared states relaxed and with the full k-points, this state lies 9.3 meV per Mn below parallel spins. The list leaves out further states, from +78 up."]}}